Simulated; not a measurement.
{"formula": "MgHg4Se5", "space_group": "P3m1", "property": "Bader charges", "method": {"name": "r²SCAN+rVV10, with Bader's analysis of the density", "program": "our DFT code", "known_error": "In our tests on over 100 crystals, our DFT code's and VASP's mean charges of an element differed by 0.01 e in the median, and by about 0.3 e at most, in perchlorates, where our DFT code's match a calculation with all the electrons."}, "notes": ["Sites are numbered by element in the order of the structure's list, and are given only where an element's atoms differ by 0.05 e or more.", "A Bader charge is not an oxidation state: in a salt it's usually smaller, and in an alloy it also counts how the atoms share the space.", "Our own script averages the atoms' charges, and gives any maximum of the density on a bond between two like atoms of a non-metal or metalloid to those atoms.", "Electrons between the atoms, as in an electride, count as an atom's unless the density has a maximum there.", "The values leave out spin–orbit coupling."], "caution": "The crystal's structure or ground state is in some doubt; see the notes after the results.", "structure": {"cell": {"a": 4.318, "c": 35.222}, "sites": [["Mg", "1a", 0, 0, 0], ["Mg", "1a", 0, 0, 0.1955], ["Hg", "1a", 0, 0, 0.3935], ["Hg", "1a", 0, 0, 0.5964], ["Hg", "1a", 0, 0, 0.7994], ["Hg", "1b", "1/3", "2/3", 0.0958], ["Hg", "1b", "1/3", "2/3", 0.2916], ["Hg", "1b", "1/3", "2/3", 0.4949], ["Hg", "1b", "1/3", "2/3", 0.6979], ["Hg", "1b", "1/3", "2/3", 0.9006], ["Se", "1a", 0, 0, 0.1222], ["Se", "1a", 0, 0, 0.3178], ["Se", "1a", 0, 0, 0.5208], ["Se", "1a", 0, 0, 0.7237], ["Se", "1a", 0, 0, 0.9266], ["Se", "1b", "1/3", "2/3", 0.0201], ["Se", "1b", "1/3", "2/3", 0.2157], ["Se", "1b", "1/3", "2/3", 0.4193], ["Se", "1b", "1/3", "2/3", 0.6223], ["Se", "1b", "1/3", "2/3", 0.8251]], "relaxed_in": "r²SCAN+rVV10", "starting_structure": "a calculated one from the Alexandria database"}, "values": {"mean_charges_e": {"Mg": 1.65, "Hg": 0.44, "Se": -0.68}, "charges_of_unlike_sites_e": {"Se1": -0.75, "Se2": -0.45, "Se3": -0.43, "Se4": -0.43, "Se5": -0.74, "Se6": -1.34, "Se7": -1.34, "Se8": -0.43, "Se9": -0.43, "Se10": -0.43}, "mean_basin_volumes_Å3": {"Mg": 7.0, "Hg": 27.1, "Se": 33.8}}, "ground_state": {"method": "r²SCAN+rVV10", "program": "our DFT code", "energy_above_hull_meV_per_atom": 33, "magnetic_order": "none"}, "notes_on_the_results": {"notes": ["The remaining notes are on the crystal's structure and ground state.", "The ground state's bands, in r²SCAN+rVV10, touch or overlap only slightly, and that functional can close a real gap."]}, "run_times": {"this_property": ["Our DFT code, r²SCAN+rVV10 single point with Bader charges (20 atoms, 225 k-points): 64 s on 16 vCPUs (AMD EPYC)."]}}